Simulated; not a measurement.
{"material": "amorphous Y₀.₇Ta₀.₃O₁.₅₄N₀.₁₇ on GaN", "family": "amorphous insulators on GaN and silicon carbide", "design": {"channel": "GaN", "host": "Y", "guest": "Ta", "share": 0.3, "nitrogen": 0.1}, "what": "one periodic stack of amorphous Y₀.₇Ta₀.₃O₁.₅₄N₀.₁₇ and GaN(0001), with two interfaces", "formula": "Ga120Ta12Y28H18N128O69", "method": "Quenched from the melt with the learned potential PET-MAD, and partly relaxed in r²SCAN with the channel's inner planes held. The barriers use this stack's line-up, HSE06 edges for the channel, and dielectric-dependent PBE0 edges for the vibrating glass. The channel is two mirrored halves, whose backs are capped with hydrogen and face each other across a gap.", "check_against_measurements": {"summary": "Barriers for holes were compared with 18 photoemission values from three groups, mostly of simple oxides on GaN. A change of insulator within one group's values was 0.63 eV off, against 1.03 eV for predicting no change, but among the metal oxides alone it was hardly better than predicting no change. Barriers for electrons failed the same check (1.6 eV off, no better than no change), and oxynitrides, the interface's own dipole and the other properties are unchecked.", "properties": {"barrier for holes": {"bar": "missed, with an error in a change of 0.63 eV, where 0.5 was allowed and predicting no change gives 1.03", "least_change_taken_as_resolved": "0.65 eV"}}, "failed": {"barrier for electrons": "an error in a change of 1.63 eV, against a bar of 0.50 and 1.60 for predicting no change"}}, "known_limit": "Against 12 measured cases on GaN and SiC, ten of this method's conduction edges were within about 0.8 eV, as often high as low. MgO's was about 3 eV too low, and that of an oxide of Al and Ti 1.5 eV too high. So a change in the barrier for electrons between insulators was no better than predicting none.", "caveats": ["By our own rule, a cell is partly crystallised if its cations' strongest Bragg peak is over half a perfect crystal's. Glassy ones have 0.15 to 0.4 of it, and some lie between.", "The hybrid's gaps of these glasses can miss those of real films by about 2 eV either way. Silica's is 9.9 eV against a measured 8.9 (Afanas'ev and Stesmans, 2000), and MgO's barriers on GaN are 2.3 eV for holes and 0.1 for electrons, against a measured 1.2 and 2.8 (Supardan and colleagues, 2019)."], "quench_ps": 13.8, "partly_crystallised": false, "strongest_bragg_peak_of_the_cations": 0.274, "barriers_ev": {"electrons": 1.364, "holes": 0.754}, "r2scan_gap_at_one_k_point_ev": 1.653, "largest_force_left_ev_angstrom": 0.322, "structure_from_learned_potential": {"lattice_angstrom": [[9.567, 5.524, 0.0], [-9.567, 5.524, 0.0], [0.0, 0.0, 47.871]], "sites_fractional": [["Ga", 0.9953, 0.4999, 0.5833], ["Ga", 0.1696, 0.838, 0.5863], ["Ga", 0.001, 0.9993, 0.587], ["Ga", 0.1614, 0.3347, 0.5879], ["Ga", 0.3343, 0.6708, 0.5796], ["Ga", 0.3333, 0.1667, 0.5883], ["Ga", 0.4958, 0.4981, 0.5858], ["Ga", 0.669, 0.8316, 0.5872], ["Ga", 0.4907, 0.9894, 0.5877], ["Ga", 0.6627, 0.3274, 0.5869], ["Ga", 0.8344, 0.6664, 0.5841], ["Ga", 0.8295, 0.1623, 0.5861], ["N", 0.1659, 0.669, 0.5724], ["N", 0.3312, 0.0019, 0.5723], ["N", 0.1663, 0.1702, 0.5743], ["N", 0.3288, 0.4992, 0.5728], ["N", 0.5047, 0.8315, 0.5715], ["N", 0.4977, 0.3318, 0.5732], ["N", 0.6651, 0.6645, 0.5731], ["N", 0.834, 0.9975, 0.5732], ["N", 0.6609, 0.1597, 0.5737], ["N", 0.8268, 0.4954, 0.5717], ["N", 0.0008, 0.8341, 0.5723], ["N", 0.9964, 0.3323, 0.5727], ["Ga", 0.1657, 0.6678, 0.5308], ["Ga", 0.3335, 0.0009, 0.5321], ["Ga", 0.1671, 0.1669, 0.5328], ["Ga", 0.3326, 0.4982, 0.5313], ["Ga", 0.5025, 0.8352, 0.5309], ["Ga", 0.4996, 0.3322, 0.5323], ["Ga", 0.6662, 0.6668, 0.532], ["Ga", 0.8337, 0.9995, 0.5322], ["Ga", 0.6658, 0.1657, 0.5325], ["Ga", 0.8312, 0.4987, 0.5313], ["Ga", 0.0005, 0.8342, 0.5317], ["Ga", 0.9997, 0.3323, 0.5318], ["N", 0.0, 0.5, 0.5185], ["N", 0.1667, 0.8333, 0.5185], ["N", 0.0, 0.0, 0.5185], ["N", 0.1667, 0.3333, 0.5185], ["N", 0.3333, 0.6667, 0.5185], ["N", 0.3333, 0.1667, 0.5185], ["N", 0.5, 0.5, 0.5185], ["N", 0.6667, 0.8333, 0.5185], ["N", 0.5, 0.0, 0.5185], ["N", 0.6667, 0.3333, 0.5185], ["N", 0.8333, 0.6667, 0.5185], ["N", 0.8333, 0.1667, 0.5185], ["Ga", 0.0, 0.5, 0.4776], ["Ga", 0.1667, 0.8333, 0.4776], ["Ga", 0.0, 0.0, 0.4776], ["Ga", 0.1667, 0.3333, 0.4776], ["Ga", 0.3333, 0.6667, 0.4776], ["Ga", 0.3333, 0.1667, 0.4776], ["Ga", 0.5, 0.5, 0.4776], ["Ga", 0.6667, 0.8333, 0.4776], ["Ga", 0.5, 0.0, 0.4776], ["Ga", 0.6667, 0.3333, 0.4776], ["Ga", 0.8333, 0.6667, 0.4776], ["Ga", 0.8333, 0.1667, 0.4776], ["N", 0.1667, 0.6667, 0.4642], ["N", 0.3333, 1.0, 0.4642], ["N", 0.1667, 0.1667, 0.4642], ["N", 0.3333, 0.5, 0.4642], ["N", 0.5, 0.8333, 0.4642], ["N", 0.5, 0.3333, 0.4642], ["N", 0.6667, 0.6667, 0.4642], ["N", 0.8333, 1.0, 0.4642], ["N", 0.6667, 0.1667, 0.4642], ["N", 0.8333, 0.5, 0.4642], ["N", 0.0, 0.8333, 0.4642], ["N", 1.0, 0.3333, 0.4642], ["Ga", 0.1667, 0.6667, 0.4233], ["Ga", 0.3333, 1.0, 0.4233], ["Ga", 0.1667, 0.1667, 0.4233], ["Ga", 0.3333, 0.5, 0.4233], ["Ga", 0.5, 0.8333, 0.4233], ["Ga", 0.5, 0.3333, 0.4233], ["Ga", 0.6667, 0.6667, 0.4233], ["Ga", 0.8333, 1.0, 0.4233], ["Ga", 0.6667, 0.1667, 0.4233], ["Ga", 0.8333, 0.5, 0.4233], ["Ga", 0.0, 0.8333, 0.4233], ["Ga", 1.0, 0.3333, 0.4233], ["N", 0.0, 0.5, 0.41], ["N", 0.1667, 0.8333, 0.41], ["N", 0.0, 0.0, 0.41], ["N", 0.1667, 0.3333, 0.41], ["N", 0.3333, 0.6667, 0.41], ["N", 0.3333, 0.1667, 0.41], ["N", 0.5, 0.5, 0.41], ["N", 0.6667, 0.8333, 0.41], ["N", 0.5, 0.0, 0.41], ["N", 0.6667, 0.3333, 0.41], ["N", 0.8333, 0.6667, 0.41], ["N", 0.8333, 0.1667, 0.41], ["Ga", 0.0, 0.5, 0.3691], ["Ga", 0.1667, 0.8333, 0.3691], ["Ga", 0.0, 0.0, 0.3691], ["Ga", 0.1667, 0.3333, 0.3691], ["Ga", 0.3333, 0.6667, 0.3691], ["Ga", 0.3333, 0.1667, 0.3691], ["Ga", 0.5, 0.5, 0.3691], ["Ga", 0.6667, 0.8333, 0.3691], ["Ga", 0.5, 0.0, 0.3691], ["Ga", 0.6667, 0.3333, 0.3691], ["Ga", 0.8333, 0.6667, 0.3691], ["Ga", 0.8333, 0.1667, 0.3691], ["N", 0.1667, 0.6667, 0.3557], ["N", 0.3333, 1.0, 0.3557], ["N", 0.1667, 0.1667, 0.3557], ["N", 0.3333, 0.5, 0.3557], ["N", 0.5, 0.8333, 0.3557], ["N", 0.5, 0.3333, 0.3557], ["N", 0.6667, 0.6667, 0.3557], ["N", 0.8333, 1.0, 0.3557], ["N", 0.6667, 0.1667, 0.3557], ["N", 0.8333, 0.5, 0.3557], ["N", 0.0, 0.8333, 0.3557], ["N", 1.0, 0.3333, 0.3557], ["H", 0.3333, 1.0, 0.3344], ["H", 0.1667, 0.1667, 0.3344], ["H", 0.3333, 0.5, 0.3344], ["H", 0.5, 0.8333, 0.3344], ["H", 0.6667, 0.6667, 0.3344], ["H", 0.6667, 0.1667, 0.3344], ["H", 0.8333, 0.5, 0.3344], ["H", 0.0, 0.8333, 0.3344], ["H", 1.0, 0.3333, 0.3344], ["Ga", 0.0032, 0.501, 0.9992], ["Ga", 0.1695, 0.8385, 0.0011], ["Ga", 0.9987, 0.9973, 0.0023], ["Ga", 0.1832, 0.3501, 0.9992], ["Ga", 0.3391, 0.677, 0.9978], ["Ga", 0.3328, 0.1675, 0.9982], ["Ga", 0.5068, 0.5009, 0.0081], ["Ga", 0.6677, 0.8277, 0.9965], ["Ga", 0.5062, 0.0051, 0.003], ["Ga", 0.6757, 0.3294, 0.9948], ["Ga", 0.8401, 0.6684, 0.9992], ["Ga", 0.8475, 0.1673, 0.999], ["N", 0.1699, 0.6686, 0.0128], ["N", 0.3351, 0.0049, 0.014], ["N", 0.1693, 0.1731, 0.0125], ["N", 0.3447, 0.5138, 0.0143], ["N", 0.5048, 0.835, 0.0133], ["N", 0.5056, 0.3309, 0.0119], ["N", 0.6743, 0.6676, 0.0142], ["N", 0.8299, 0.9944, 0.0135], ["N", 0.6795, 0.1715, 0.0131], ["N", 0.8355, 0.4982, 0.0119], ["N", 0.0022, 0.8324, 0.0146], ["N", 0.0116, 0.3408, 0.0129], ["Ga", 0.167, 0.6665, 0.0538], ["Ga", 0.333, 0.0004, 0.0544], ["Ga", 0.1673, 0.1679, 0.0536], ["Ga", 0.3327, 0.5019, 0.0551], ["Ga", 0.5008, 0.8326, 0.0538], ["Ga", 0.5011, 0.3302, 0.0541], ["Ga", 0.67, 0.6698, 0.0549], ["Ga", 0.8317, 0.9992, 0.0539], ["Ga", 0.6696, 0.1685, 0.0537], ["Ga", 0.8332, 0.4992, 0.0531], ["Ga", 0.0001, 0.8328, 0.0547], ["Ga", 0.0012, 0.3343, 0.0538], ["N", 0.0, 0.5, 0.0676], ["N", 0.1667, 0.8333, 0.0676], ["N", 0.0, 0.0, 0.0676], ["N", 0.1667, 0.3333, 0.0676], ["N", 0.3333, 0.6667, 0.0676], ["N", 0.3333, 0.1667, 0.0676], ["N", 0.5, 0.5, 0.0676], ["N", 0.6667, 0.8333, 0.0676], ["N", 0.5, 0.0, 0.0676], ["N", 0.6667, 0.3333, 0.0676], ["N", 0.8333, 0.6667, 0.0676], ["N", 0.8333, 0.1667, 0.0676], ["Ga", 0.0, 0.5, 0.1085], ["Ga", 0.1667, 0.8333, 0.1085], ["Ga", 0.0, 0.0, 0.1085], ["Ga", 0.1667, 0.3333, 0.1085], ["Ga", 0.3333, 0.6667, 0.1085], ["Ga", 0.3333, 0.1667, 0.1085], ["Ga", 0.5, 0.5, 0.1085], ["Ga", 0.6667, 0.8333, 0.1085], ["Ga", 0.5, 0.0, 0.1085], ["Ga", 0.6667, 0.3333, 0.1085], ["Ga", 0.8333, 0.6667, 0.1085], ["Ga", 0.8333, 0.1667, 0.1085], ["N", 0.1667, 0.6667, 0.1219], ["N", 0.3333, 1.0, 0.1219], ["N", 0.1667, 0.1667, 0.1219], ["N", 0.3333, 0.5, 0.1219], ["N", 0.5, 0.8333, 0.1219], ["N", 0.5, 0.3333, 0.1219], ["N", 0.6667, 0.6667, 0.1219], ["N", 0.8333, 1.0, 0.1219], ["N", 0.6667, 0.1667, 0.1219], ["N", 0.8333, 0.5, 0.1219], ["N", 0.0, 0.8333, 0.1219], ["N", 1.0, 0.3333, 0.1219], ["Ga", 0.1667, 0.6667, 0.1628], ["Ga", 0.3333, 1.0, 0.1628], ["Ga", 0.1667, 0.1667, 0.1628], ["Ga", 0.3333, 0.5, 0.1628], ["Ga", 0.5, 0.8333, 0.1628], ["Ga", 0.5, 0.3333, 0.1628], ["Ga", 0.6667, 0.6667, 0.1628], ["Ga", 0.8333, 1.0, 0.1628], ["Ga", 0.6667, 0.1667, 0.1628], ["Ga", 0.8333, 0.5, 0.1628], ["Ga", 0.0, 0.8333, 0.1628], ["Ga", 1.0, 0.3333, 0.1628], ["N", 0.0, 0.5, 0.1761], ["N", 0.1667, 0.8333, 0.1761], ["N", 0.0, 0.0, 0.1761], ["N", 0.1667, 0.3333, 0.1761], ["N", 0.3333, 0.6667, 0.1761], ["N", 0.3333, 0.1667, 0.1761], ["N", 0.5, 0.5, 0.1761], ["N", 0.6667, 0.8333, 0.1761], ["N", 0.5, 0.0, 0.1761], ["N", 0.6667, 0.3333, 0.1761], ["N", 0.8333, 0.6667, 0.1761], ["N", 0.8333, 0.1667, 0.1761], ["Ga", 0.0, 0.5, 0.217], ["Ga", 0.1667, 0.8333, 0.217], ["Ga", 0.0, 0.0, 0.217], ["Ga", 0.1667, 0.3333, 0.217], ["Ga", 0.3333, 0.6667, 0.217], ["Ga", 0.3333, 0.1667, 0.217], ["Ga", 0.5, 0.5, 0.217], ["Ga", 0.6667, 0.8333, 0.217], ["Ga", 0.5, 0.0, 0.217], ["Ga", 0.6667, 0.3333, 0.217], ["Ga", 0.8333, 0.6667, 0.217], ["Ga", 0.8333, 0.1667, 0.217], ["N", 0.1667, 0.6667, 0.2304], ["N", 0.3333, 1.0, 0.2304], ["N", 0.1667, 0.1667, 0.2304], ["N", 0.3333, 0.5, 0.2304], ["N", 0.5, 0.8333, 0.2304], ["N", 0.5, 0.3333, 0.2304], ["N", 0.6667, 0.6667, 0.2304], ["N", 0.8333, 1.0, 0.2304], ["N", 0.6667, 0.1667, 0.2304], ["N", 0.8333, 0.5, 0.2304], ["N", 0.0, 0.8333, 0.2304], ["N", 1.0, 0.3333, 0.2304], ["H", 0.3333, 1.0, 0.2517], ["H", 0.1667, 0.1667, 0.2517], ["H", 0.3333, 0.5, 0.2517], ["H", 0.5, 0.8333, 0.2517], ["H", 0.6667, 0.6667, 0.2517], ["H", 0.6667, 0.1667, 0.2517], ["H", 0.8333, 0.5, 0.2517], ["H", 0.0, 0.8333, 0.2517], ["H", 1.0, 0.3333, 0.2517], ["Y", 0.1499, 0.9919, 0.8341], ["O", 0.4832, 0.984, 0.728], ["O", 0.3354, 0.1917, 0.8169], ["O", 0.4811, 0.4927, 0.6241], ["Ta", 0.983, 0.1062, 0.8845], ["Y", 0.2603, 0.348, 0.8299], ["O", 0.3162, 0.0192, 0.679], ["O", 0.5535, 0.4841, 0.9152], ["Y", 0.5641, 0.6815, 0.7969], ["O", 0.8406, 0.5834, 0.6741], ["O", 0.069, 0.0268, 0.7951], ["O", 0.5703, 0.2183, 0.6973], ["O", 0.7546, 0.2384, 0.7466], ["O", 0.0073, 0.9929, 0.6266], ["Ta", 0.1447, 0.5639, 0.8132], ["O", 0.4507, 0.4321, 0.8529], ["O", 0.7098, 0.8672, 0.7002], ["O", 0.1366, 0.8292, 0.6248], ["N", 0.0596, 0.5609, 0.6738], ["Y", 0.4762, 0.1423, 0.937], ["O", 0.8398, 0.6859, 0.8983], ["O", 0.0288, 0.2542, 0.9091], ["O", 0.5077, 0.4369, 0.6795], ["O", 0.6592, 0.0853, 0.9137], ["O", 0.1452, 0.1455, 0.6714], ["O", 0.7324, 0.1107, 0.7978], ["O", 0.6149, 0.8048, 0.8352], ["Ta", 0.1701, 0.0161, 0.6492], ["N", 0.3223, 0.1521, 0.6281], ["Ta", 0.2044, 0.5832, 0.6975], ["Y", 0.8594, 0.8456, 0.9339], ["O", 0.4529, 0.0351, 0.7869], ["O", 0.1573, 0.3615, 0.6265], ["N", 0.6437, 0.7818, 0.9581], ["Y", 0.1273, 0.1806, 0.9451], ["O", 0.041, 0.3466, 0.8091], ["O", 0.9153, 0.1848, 0.6831], ["Y", 0.5345, 0.8824, 0.9374], ["O", 0.0024, 0.5243, 0.8413], ["O", 0.1071, 0.1458, 0.8534], ["O", 0.8463, 0.1635, 0.6244], ["O", 0.9123, 0.1842, 0.9629], ["O", 0.3601, 0.4321, 0.7885], ["Y", 0.8351, 0.0041, 0.6529], ["Ta", 0.2623, 0.4463, 0.755], ["Ta", 0.9936, 0.6635, 0.6465], ["O", 0.9976, 0.9842, 0.9646], ["N", 0.4388, 0.9269, 0.6239], ["Ta", 0.2685, 0.8676, 0.8808], ["O", 0.8639, 0.4482, 0.8999], ["O", 0.3207, 0.222, 0.7209], ["O", 0.4733, 0.7908, 0.7828], ["N", 0.6819, 0.313, 0.9553], ["O", 0.4437, 0.5395, 0.7396], ["O", 0.0126, 0.5118, 0.9584], ["Y", 0.9199, 0.094, 0.7824], ["O", 0.3221, 0.1686, 0.9595], ["Y", 0.5272, 0.2795, 0.843], ["Y", 0.4997, 0.8107, 0.6503], ["Y", 0.0718, 0.1706, 0.7137], ["O", 0.6097, 0.1278, 0.8479], ["Y", 0.6583, 0.4977, 0.6466], ["O", 0.6803, 0.3278, 0.8044], ["O", 0.3956, 0.8437, 0.8604], ["O", 0.6542, 0.3185, 0.6261], ["O", 0.0522, 0.8292, 0.6714], ["O", 0.8672, 0.0551, 0.7382], ["O", 0.8391, 0.6714, 0.961], ["O", 0.2925, 0.5702, 0.8304], ["O", 0.8443, 0.6574, 0.6229], ["Y", 0.506, 0.9255, 0.8187], ["Ta", 0.3939, 0.0913, 0.7151], ["O", 0.3187, 0.0463, 0.8664], ["Y", 0.2785, 0.1525, 0.7718], ["Ta", 0.6284, 0.1976, 0.7754], ["Y", 0.5162, 0.1198, 0.6501], ["O", 0.6298, 0.0153, 0.668], ["O", 0.6751, 0.8337, 0.6261], ["Y", 0.9798, 0.3484, 0.6489], ["O", 0.2066, 0.7547, 0.8043], ["N", 0.7401, 0.5076, 0.8533], ["Ta", 0.9077, 0.5919, 0.8722], ["O", 0.5136, 0.2547, 0.7536], ["O", 0.9835, 0.9115, 0.721], ["Y", 0.7481, 0.5078, 0.9316], ["O", 0.363, 0.9293, 0.9151], ["O", 0.1903, 0.71, 0.7229], ["N", 0.3277, 0.6853, 0.9568], ["O", 0.9899, 0.5184, 0.6216], ["Y", 0.8313, 0.2828, 0.8325], ["O", 0.141, 0.6871, 0.9041], ["O", 0.7661, 0.6499, 0.7273], ["Y", 0.9868, 0.7157, 0.7097], ["Y", 0.3197, 0.3732, 0.6555], ["Y", 0.4494, 0.5723, 0.9397], ["Y", 0.5513, 0.4315, 0.7221], ["Y", 0.8472, 0.273, 0.9309], ["O", 0.1535, 0.8206, 0.9623], ["Y", 0.6461, 0.9709, 0.8749], ["O", 0.7505, 0.8281, 0.7706], ["O", 0.8581, 0.1423, 0.8603], ["O", 0.1378, 0.2435, 0.759], ["Y", 0.3199, 0.8275, 0.7607], ["O", 0.1988, 0.5608, 0.7711], ["O", 0.4958, 0.0099, 0.9655], ["Ta", 0.1626, 0.6804, 0.9434], ["O", 0.255, 0.9795, 0.7448], ["O", 0.5199, 0.724, 0.9031], ["N", 0.1719, 0.415, 0.7153], ["O", 0.0803, 0.7941, 0.8608], ["Ta", 0.796, 0.839, 0.7316], ["O", 0.2568, 0.391, 0.9625], ["O", 0.8108, 0.9368, 0.8938], ["Y", 0.6092, 0.6148, 0.8759], ["O", 0.0679, 0.0333, 0.9091], ["O", 0.3496, 0.6133, 0.6723], ["Y", 0.707, 0.0891, 0.7113]]}, "structure_after_r2scan": {"lattice_angstrom": [[9.567, 5.524, 0.0], [-9.567, 5.524, 0.0], [0.0, 0.0, 47.871]], "sites_fractional": [["Ga", 0.9952, 0.5, 0.5834], ["Ga", 0.1678, 0.8371, 0.5862], ["Ga", 0.0002, 0.9983, 0.5871], ["Ga", 0.1602, 0.334, 0.5883], ["Ga", 0.3332, 0.6706, 0.5802], ["Ga", 0.332, 0.1656, 0.5885], ["Ga", 0.4928, 0.4972, 0.5864], ["Ga", 0.6673, 0.831, 0.5874], ["Ga", 0.4897, 0.9896, 0.5884], ["Ga", 0.662, 0.3283, 0.5874], ["Ga", 0.8334, 0.6658, 0.5838], ["Ga", 0.8283, 0.1623, 0.586], ["N", 0.1651, 0.6689, 0.5723], ["N", 0.3302, 0.001, 0.5723], ["N", 0.165, 0.1693, 0.5743], ["N", 0.3269, 0.4987, 0.5729], ["N", 0.5037, 0.8319, 0.5718], ["N", 0.4968, 0.332, 0.5734], ["N", 0.6632, 0.6636, 0.5732], ["N", 0.8331, 0.9971, 0.5733], ["N", 0.6602, 0.161, 0.5738], ["N", 0.8265, 0.495, 0.5717], ["N", 0.9993, 0.8337, 0.5721], ["N", 0.9957, 0.3321, 0.5727], ["Ga", 0.1658, 0.6678, 0.531], ["Ga", 0.3334, 0.0009, 0.5322], ["Ga", 0.167, 0.167, 0.533], ["Ga", 0.3324, 0.4983, 0.5315], ["Ga", 0.5024, 0.8352, 0.5312], ["Ga", 0.4995, 0.3323, 0.5326], ["Ga", 0.6658, 0.6665, 0.5322], ["Ga", 0.8337, 0.9995, 0.5324], ["Ga", 0.6654, 0.1659, 0.5327], ["Ga", 0.8311, 0.4985, 0.5314], ["Ga", 0.0004, 0.8343, 0.5317], ["Ga", 0.9997, 0.3324, 0.532], ["N", 0.0, 0.5, 0.5185], ["N", 0.1667, 0.8333, 0.5185], ["N", 0.0, 0.0, 0.5185], ["N", 0.1667, 0.3333, 0.5185], ["N", 0.3333, 0.6667, 0.5185], ["N", 0.3333, 0.1667, 0.5185], ["N", 0.5, 0.5, 0.5185], ["N", 0.6667, 0.8333, 0.5185], ["N", 0.5, 0.0, 0.5185], ["N", 0.6667, 0.3333, 0.5185], ["N", 0.8333, 0.6667, 0.5185], ["N", 0.8333, 0.1667, 0.5185], ["Ga", 0.0, 0.5, 0.4776], ["Ga", 0.1667, 0.8333, 0.4776], ["Ga", 0.0, 0.0, 0.4776], ["Ga", 0.1667, 0.3333, 0.4776], ["Ga", 0.3333, 0.6667, 0.4776], ["Ga", 0.3333, 0.1667, 0.4776], ["Ga", 0.5, 0.5, 0.4776], ["Ga", 0.6667, 0.8333, 0.4776], ["Ga", 0.5, 0.0, 0.4776], ["Ga", 0.6667, 0.3333, 0.4776], ["Ga", 0.8333, 0.6667, 0.4776], ["Ga", 0.8333, 0.1667, 0.4776], ["N", 0.1667, 0.6667, 0.4642], ["N", 0.3333, 1.0, 0.4642], ["N", 0.1667, 0.1667, 0.4642], ["N", 0.3333, 0.5, 0.4642], ["N", 0.5, 0.8333, 0.4642], ["N", 0.5, 0.3333, 0.4642], ["N", 0.6667, 0.6667, 0.4642], ["N", 0.8333, 1.0, 0.4642], ["N", 0.6667, 0.1667, 0.4642], ["N", 0.8333, 0.5, 0.4642], ["N", 0.0, 0.8333, 0.4642], ["N", 1.0, 0.3333, 0.4642], ["Ga", 0.1667, 0.6667, 0.4233], ["Ga", 0.3333, 1.0, 0.4233], ["Ga", 0.1667, 0.1667, 0.4233], ["Ga", 0.3333, 0.5, 0.4233], ["Ga", 0.5, 0.8333, 0.4233], ["Ga", 0.5, 0.3333, 0.4233], ["Ga", 0.6667, 0.6667, 0.4233], ["Ga", 0.8333, 1.0, 0.4233], ["Ga", 0.6667, 0.1667, 0.4233], ["Ga", 0.8333, 0.5, 0.4233], ["Ga", 0.0, 0.8333, 0.4233], ["Ga", 1.0, 0.3333, 0.4233], ["N", 0.0, 0.5, 0.41], ["N", 0.1667, 0.8333, 0.41], ["N", 0.0, 0.0, 0.41], ["N", 0.1667, 0.3333, 0.41], ["N", 0.3333, 0.6667, 0.41], ["N", 0.3333, 0.1667, 0.41], ["N", 0.5, 0.5, 0.41], ["N", 0.6667, 0.8333, 0.41], ["N", 0.5, 0.0, 0.41], ["N", 0.6667, 0.3333, 0.41], ["N", 0.8333, 0.6667, 0.41], ["N", 0.8333, 0.1667, 0.41], ["Ga", 0.0, 0.5, 0.3691], ["Ga", 0.1667, 0.8333, 0.3691], ["Ga", 0.0, 0.0, 0.3691], ["Ga", 0.1667, 0.3333, 0.3691], ["Ga", 0.3333, 0.6667, 0.3691], ["Ga", 0.3333, 0.1667, 0.3691], ["Ga", 0.5, 0.5, 0.3691], ["Ga", 0.6667, 0.8333, 0.3691], ["Ga", 0.5, 0.0, 0.3691], ["Ga", 0.6667, 0.3333, 0.3691], ["Ga", 0.8333, 0.6667, 0.3691], ["Ga", 0.8333, 0.1667, 0.3691], ["N", 0.1667, 0.6667, 0.3557], ["N", 0.3333, 1.0, 0.3557], ["N", 0.1667, 0.1667, 0.3557], ["N", 0.3333, 0.5, 0.3557], ["N", 0.5, 0.8333, 0.3557], ["N", 0.5, 0.3333, 0.3557], ["N", 0.6667, 0.6667, 0.3557], ["N", 0.8333, 1.0, 0.3557], ["N", 0.6667, 0.1667, 0.3557], ["N", 0.8333, 0.5, 0.3557], ["N", 0.0, 0.8333, 0.3557], ["N", 1.0, 0.3333, 0.3557], ["H", 0.3333, 1.0, 0.3344], ["H", 0.1667, 0.1667, 0.3344], ["H", 0.3333, 0.5, 0.3344], ["H", 0.5, 0.8333, 0.3344], ["H", 0.6667, 0.6667, 0.3344], ["H", 0.6667, 0.1667, 0.3344], ["H", 0.8333, 0.5, 0.3344], ["H", 0.0, 0.8333, 0.3344], ["H", 1.0, 0.3333, 0.3344], ["Ga", 0.0004, 0.4986, 0.0003], ["Ga", 0.1679, 0.8367, 0.0009], ["Ga", 0.9941, 0.9931, 0.0017], ["Ga", 0.1785, 0.3459, 0.9991], ["Ga", 0.3358, 0.6742, 0.998], ["Ga", 0.3288, 0.1653, 0.9979], ["Ga", 0.5045, 0.5008, 0.0075], ["Ga", 0.6634, 0.8232, 0.9967], ["Ga", 0.5035, 0.0036, 0.0033], ["Ga", 0.672, 0.3296, 0.9952], ["Ga", 0.837, 0.6658, 0.9983], ["Ga", 0.8447, 0.165, 0.9995], ["N", 0.1675, 0.6671, 0.0132], ["N", 0.3325, 0.0035, 0.0139], ["N", 0.1648, 0.1692, 0.0123], ["N", 0.3409, 0.5105, 0.014], ["N", 0.5019, 0.8329, 0.0133], ["N", 0.5014, 0.3298, 0.0119], ["N", 0.6732, 0.6659, 0.0142], ["N", 0.8268, 0.9918, 0.0135], ["N", 0.6769, 0.1701, 0.0131], ["N", 0.8333, 0.4975, 0.0122], ["N", 0.9998, 0.8297, 0.0141], ["N", 0.0087, 0.3382, 0.0134], ["Ga", 0.1669, 0.6667, 0.0539], ["Ga", 0.3324, 0.0003, 0.0543], ["Ga", 0.1666, 0.1672, 0.0534], ["Ga", 0.3326, 0.5018, 0.0549], ["Ga", 0.5006, 0.8324, 0.0538], ["Ga", 0.5006, 0.3303, 0.0539], ["Ga", 0.6701, 0.6695, 0.0548], ["Ga", 0.8313, 0.9987, 0.0538], ["Ga", 0.6692, 0.1682, 0.0536], ["Ga", 0.8328, 0.4995, 0.0532], ["Ga", 0.9996, 0.8323, 0.0543], ["Ga", 0.001, 0.334, 0.054], ["N", 0.0, 0.5, 0.0676], ["N", 0.1667, 0.8333, 0.0676], ["N", 0.0, 0.0, 0.0676], ["N", 0.1667, 0.3333, 0.0676], ["N", 0.3333, 0.6667, 0.0676], ["N", 0.3333, 0.1667, 0.0676], ["N", 0.5, 0.5, 0.0676], ["N", 0.6667, 0.8333, 0.0676], ["N", 0.5, 0.0, 0.0676], ["N", 0.6667, 0.3333, 0.0676], ["N", 0.8333, 0.6667, 0.0676], ["N", 0.8333, 0.1667, 0.0676], ["Ga", 0.0, 0.5, 0.1085], ["Ga", 0.1667, 0.8333, 0.1085], ["Ga", 0.0, 0.0, 0.1085], ["Ga", 0.1667, 0.3333, 0.1085], ["Ga", 0.3333, 0.6667, 0.1085], ["Ga", 0.3333, 0.1667, 0.1085], ["Ga", 0.5, 0.5, 0.1085], ["Ga", 0.6667, 0.8333, 0.1085], ["Ga", 0.5, 0.0, 0.1085], ["Ga", 0.6667, 0.3333, 0.1085], ["Ga", 0.8333, 0.6667, 0.1085], ["Ga", 0.8333, 0.1667, 0.1085], ["N", 0.1667, 0.6667, 0.1219], ["N", 0.3333, 1.0, 0.1219], ["N", 0.1667, 0.1667, 0.1219], ["N", 0.3333, 0.5, 0.1219], ["N", 0.5, 0.8333, 0.1219], ["N", 0.5, 0.3333, 0.1219], ["N", 0.6667, 0.6667, 0.1219], ["N", 0.8333, 1.0, 0.1219], ["N", 0.6667, 0.1667, 0.1219], ["N", 0.8333, 0.5, 0.1219], ["N", 0.0, 0.8333, 0.1219], ["N", 1.0, 0.3333, 0.1219], ["Ga", 0.1667, 0.6667, 0.1628], ["Ga", 0.3333, 1.0, 0.1628], ["Ga", 0.1667, 0.1667, 0.1628], ["Ga", 0.3333, 0.5, 0.1628], ["Ga", 0.5, 0.8333, 0.1628], ["Ga", 0.5, 0.3333, 0.1628], ["Ga", 0.6667, 0.6667, 0.1628], ["Ga", 0.8333, 1.0, 0.1628], ["Ga", 0.6667, 0.1667, 0.1628], ["Ga", 0.8333, 0.5, 0.1628], ["Ga", 0.0, 0.8333, 0.1628], ["Ga", 1.0, 0.3333, 0.1628], ["N", 0.0, 0.5, 0.1761], ["N", 0.1667, 0.8333, 0.1761], ["N", 0.0, 0.0, 0.1761], ["N", 0.1667, 0.3333, 0.1761], ["N", 0.3333, 0.6667, 0.1761], ["N", 0.3333, 0.1667, 0.1761], ["N", 0.5, 0.5, 0.1761], ["N", 0.6667, 0.8333, 0.1761], ["N", 0.5, 0.0, 0.1761], ["N", 0.6667, 0.3333, 0.1761], ["N", 0.8333, 0.6667, 0.1761], ["N", 0.8333, 0.1667, 0.1761], ["Ga", 0.0, 0.5, 0.217], ["Ga", 0.1667, 0.8333, 0.217], ["Ga", 0.0, 0.0, 0.217], ["Ga", 0.1667, 0.3333, 0.217], ["Ga", 0.3333, 0.6667, 0.217], ["Ga", 0.3333, 0.1667, 0.217], ["Ga", 0.5, 0.5, 0.217], ["Ga", 0.6667, 0.8333, 0.217], ["Ga", 0.5, 0.0, 0.217], ["Ga", 0.6667, 0.3333, 0.217], ["Ga", 0.8333, 0.6667, 0.217], ["Ga", 0.8333, 0.1667, 0.217], ["N", 0.1667, 0.6667, 0.2304], ["N", 0.3333, 1.0, 0.2304], ["N", 0.1667, 0.1667, 0.2304], ["N", 0.3333, 0.5, 0.2304], ["N", 0.5, 0.8333, 0.2304], ["N", 0.5, 0.3333, 0.2304], ["N", 0.6667, 0.6667, 0.2304], ["N", 0.8333, 1.0, 0.2304], ["N", 0.6667, 0.1667, 0.2304], ["N", 0.8333, 0.5, 0.2304], ["N", 0.0, 0.8333, 0.2304], ["N", 1.0, 0.3333, 0.2304], ["H", 0.3333, 1.0, 0.2517], ["H", 0.1667, 0.1667, 0.2517], ["H", 0.3333, 0.5, 0.2517], ["H", 0.5, 0.8333, 0.2517], ["H", 0.6667, 0.6667, 0.2517], ["H", 0.6667, 0.1667, 0.2517], ["H", 0.8333, 0.5, 0.2517], ["H", 0.0, 0.8333, 0.2517], ["H", 1.0, 0.3333, 0.2517], ["Y", 0.1204, 0.9797, 0.835], ["O", 0.4758, 0.9832, 0.7297], ["O", 0.3074, 0.1683, 0.8175], ["O", 0.4727, 0.4923, 0.6245], ["Ta", 0.9561, 0.1016, 0.8851], ["Y", 0.2355, 0.3302, 0.8292], ["O", 0.3136, 0.0258, 0.6798], ["O", 0.5326, 0.4725, 0.9136], ["Y", 0.5378, 0.6402, 0.7907], ["O", 0.8365, 0.5919, 0.6734], ["O", 0.0442, 0.0318, 0.7961], ["O", 0.5643, 0.2223, 0.6997], ["O", 0.7431, 0.2166, 0.7505], ["O", 0.0038, 0.989, 0.6266], ["Ta", 0.1043, 0.5335, 0.8096], ["O", 0.4227, 0.4156, 0.8522], ["O", 0.6865, 0.8472, 0.6971], ["O", 0.1329, 0.8278, 0.6244], ["N", 0.0449, 0.5522, 0.6746], ["Y", 0.4719, 0.1356, 0.9373], ["O", 0.8217, 0.6813, 0.896], ["O", 0.0176, 0.2526, 0.9093], ["O", 0.5029, 0.4358, 0.6798], ["O", 0.652, 0.0968, 0.9177], ["O", 0.1383, 0.1414, 0.6707], ["O", 0.7072, 0.0867, 0.8007], ["O", 0.5898, 0.7453, 0.8319], ["Ta", 0.1689, 0.013, 0.6494], ["N", 0.3202, 0.148, 0.6281], ["Ta", 0.1974, 0.579, 0.6963], ["Y", 0.8446, 0.8378, 0.9326], ["O", 0.4352, 0.0026, 0.7896], ["O", 0.1521, 0.357, 0.6267], ["N", 0.6307, 0.7672, 0.9586], ["Y", 0.1158, 0.1705, 0.9445], ["O", 0.9948, 0.3249, 0.8045], ["O", 0.9055, 0.1775, 0.683], ["Y", 0.5271, 0.8728, 0.9384], ["O", 0.9792, 0.5067, 0.8405], ["O", 0.0792, 0.1359, 0.8538], ["O", 0.8424, 0.1615, 0.6242], ["O", 0.909, 0.1825, 0.9634], ["O", 0.33, 0.3891, 0.7861], ["Y", 0.8345, 0.0036, 0.6522], ["Ta", 0.2513, 0.4262, 0.7512], ["Ta", 0.9892, 0.6618, 0.6463], ["O", 0.9837, 0.9748, 0.964], ["N", 0.4396, 0.9307, 0.6247], ["Ta", 0.2572, 0.8572, 0.8794], ["O", 0.8569, 0.4489, 0.9005], ["O", 0.3114, 0.221, 0.7219], ["O", 0.4479, 0.7614, 0.7825], ["N", 0.6737, 0.3151, 0.9559], ["O", 0.4463, 0.5313, 0.742], ["O", 0.008, 0.5037, 0.9598], ["Y", 0.9024, 0.1038, 0.781], ["O", 0.3118, 0.1585, 0.9593], ["Y", 0.497, 0.2624, 0.8437], ["Y", 0.5012, 0.8161, 0.6517], ["Y", 0.0534, 0.1513, 0.7121], ["O", 0.5906, 0.1301, 0.851], ["Y", 0.652, 0.503, 0.6466], ["O", 0.6481, 0.303, 0.8042], ["O", 0.3882, 0.8421, 0.8579], ["O", 0.6521, 0.3231, 0.6266], ["O", 0.0599, 0.8261, 0.6716], ["O", 0.8449, 0.0364, 0.7366], ["O", 0.831, 0.6637, 0.9598], ["O", 0.2537, 0.5433, 0.827], ["O", 0.8415, 0.6552, 0.6223], ["Y", 0.5153, 0.8951, 0.8182], ["Ta", 0.384, 0.0883, 0.7174], ["O", 0.2914, 0.0347, 0.8672], ["Y", 0.2525, 0.1434, 0.7726], ["Ta", 0.601, 0.1682, 0.7767], ["Y", 0.5118, 0.1245, 0.6509], ["O", 0.625, 0.0224, 0.6687], ["O", 0.6714, 0.8328, 0.6263], ["Y", 0.9745, 0.3454, 0.649], ["O", 0.1427, 0.7096, 0.7964], ["N", 0.7178, 0.4857, 0.8532], ["Ta", 0.8878, 0.5815, 0.8711], ["O", 0.4913, 0.2288, 0.7543], ["O", 0.9664, 0.9027, 0.7184], ["Y", 0.7274, 0.5021, 0.9299], ["O", 0.3713, 0.9278, 0.9119], ["O", 0.1868, 0.7054, 0.722], ["N", 0.3196, 0.6798, 0.9572], ["O", 0.9923, 0.5187, 0.6216], ["Y", 0.8011, 0.277, 0.8334], ["O", 0.1378, 0.6867, 0.9044], ["O", 0.7579, 0.6386, 0.7256], ["Y", 0.9803, 0.7114, 0.71], ["Y", 0.3118, 0.3743, 0.6573], ["Y", 0.4314, 0.5599, 0.9382], ["Y", 0.5505, 0.4206, 0.7218], ["Y", 0.8469, 0.2831, 0.9332], ["O", 0.1494, 0.8144, 0.9623], ["Y", 0.6199, 0.9922, 0.8791], ["O", 0.7177, 0.7982, 0.7665], ["O", 0.8325, 0.14, 0.8615], ["O", 0.1114, 0.2283, 0.7558], ["Y", 0.3012, 0.8113, 0.7619], ["O", 0.1852, 0.5316, 0.768], ["O", 0.4866, 0.0011, 0.9659], ["Ta", 0.1537, 0.6716, 0.9437], ["O", 0.2395, 0.9712, 0.7451], ["O", 0.4985, 0.711, 0.903], ["N", 0.1749, 0.4073, 0.711], ["O", 0.0651, 0.7783, 0.8595], ["Ta", 0.7749, 0.8247, 0.7289], ["O", 0.2464, 0.381, 0.9622], ["O", 0.7798, 0.9408, 0.8966], ["Y", 0.5834, 0.6095, 0.8722], ["O", 0.0393, 0.0203, 0.9084], ["O", 0.339, 0.615, 0.67], ["Y", 0.6966, 0.0869, 0.7118]]}, "definitions": "The barrier for holes is the channel's valence edge less the insulator's, and that for electrons is the insulator's conduction edge less the channel's. By our own rule, the glass's valence edge passes over one filled level for every 20 anions, which in oxides usually puts it 0.2 to 0.7 eV under the highest, and with nitrogen can put it further. Its conduction edge passes over up to as many empty levels that are spread over fewer than ten atoms.", "run_times": ["r²SCAN and HSE06 on the channel's crystal (4 atoms): 11 s on 16 vCPUs (Intel Xeon).", "melt, quench and vibrations of the glass with PET-MAD, 6 runs (98 atoms): 723 to 1,989 s each on 4 vCPUs (AMD EPYC, Intel Xeon).", "r²SCAN relaxation of the glass in the DFT code, 6 runs (98 atoms): 252 to 1,054 s each on 16 vCPUs (AMD EPYC, Intel Xeon).", "levels of the glass in the DFT code, once with HSE06 and twice with dielectric-dependent PBE0, 6 runs (98 atoms): 212 to 348 s each on 16 vCPUs (AMD EPYC, Intel Xeon).", "melt and quench of the insulator on the channel with PET-MAD, 10 runs (285 atoms): 1,386 to 3,590 s each on 16 vCPUs (AMD EPYC).", "r²SCAN relaxation of the stack in the DFT code, 10 runs (375 atoms): 391 to 868 s each on 16 vCPUs (AMD EPYC, Intel Xeon)."]}